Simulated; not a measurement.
{"fragment": "Ru(PhEt)(chd)", "formula": "RuC14H18", "covered_by": "O*, 12 in the cell, or 7.5 a nm²", "abbreviations": {"PhEt": "ethylbenzene, C8H10", "chd": "1,3-cyclohexadiene, C6H8"}, "face": "Ru(0001)", "about": "Part of a network of reactions for the thermal atomic layer deposition of Ru on itself. The slab was cut from the crystal at rev-vdW-DF2's lattice (a = 2.711, c = 4.276 Å), and is 6.4 Å thick, with its lowest 50% of atoms held. In rev-vdW-DF2's tests of this slab with Cl, CO and an adatom, a finer k-mesh than the energies' moved an energy of adsorption by up to 0.01 eV (0.5%), a wider cell (where the site was the same) by 0.01 eV (0.6%), and more held layers by 0.07 eV (3.3%), where the percentages are of those energies' mean size.", "method": "Plane-wave PAW DFT in our DFT code. rev-vdW-DF2 made the structures and vibrations, from starts that learned potentials proposed, and r²SCAN+rVV10, optB88-vdW and RPBE are single points on those structures. optB88-vdW is close kin to rev-vdW-DF2, so their agreement shows little. RPBE has no dispersion, so it binds large fragments too weakly, to the slab and to each other. A star marks what is adsorbed. Energies are electronic, with no zero-point energy unless they say so. PET-MAD ran with D3 dispersion. The slab is Ru100, with its lowest 50 atoms held, in a cell of 1.59 nm² by 27.5 Å, with a dipole correction. Its k-mesh is 2×2 shifted for structures and 3×3 shifted for energies, which are extrapolated from a Gaussian smearing of 0.2 eV. Each energy had a search for lower electronic states. rev-vdW-DF2's also tested for a magnet, and the other methods have spin only where it found one. In a bond or a structure the slab's atoms are marked (s) and the layer's (l), and z is from the slab's highest atom under the layer alone. Atoms count as bonded within 1.22 times the sum of their covalent radii plus 0.1 Å, and hollows of different stacking aren't told apart. Wavenumbers are with the slab held still, so by the reduced mass the stretch of a bond to one of its atoms is too low, by up to about half where that atom is much the lighter. The layer is held still too, so the stretch of a heavy atom's bond to one of its light atoms can be several times too low. The layer's copies are spectators, and whatever the equation names is added to them. Every structure has that same count, which stay whole on the slab but are arranged anew, and its energy is taken against the layer alone, as its own search arranged it, which needn't be the lowest way. What is added can squeeze the spectators into the rest of a small cell, which can cost more than on a wide face at this coverage. Only a metal atom that is added, bare or in a complex, may bond to spectators, and not if one of its ligands is their like. Any other bond to one counts as another species, and so as another step. Whether such a layer would form, or last at a process's temperature, isn't tested here.", "the_layer_alone_in_rev-vdW-DF2": {"copies_by_their_bonds": {"O to 3 Ru": 12}}, "known_errors": ["Against 9 binding energies of H, O and small molecules on Ru, Rh and Ir, derived from measurements, the mean absolute error was 0.33 eV (29% of the mean size) in rev-vdW-DF2, 0.49 (43%) in r²SCAN+rVV10, 0.33 (29%) in optB88-vdW and 0.29 (25%) in RPBE. In rev-vdW-DF2, all of them were too strong. RPBE's error is mostly that of NH₃ and two alkanes, which it binds too weakly or not at all. In rev-vdW-DF2, 7 differences between them of over 0.2 eV (0.61 on average) were 25% off, and 100% had the right sign. So rev-vdW-DF2 missed our pass mark (0.2 eV and 25%, with differences under 50% off and 85% right in sign). Trends between faces are barely tested. No measured case had a halogen, a precursor or a large ligand, or was on Mo or a compound.", "In all 26 whole reactions that were checked against tabulated enthalpies (of metal halides, carbonyls and RuO₄), all four methods put the way from the gaseous precursor to the film too far uphill, by a mean 1.6 to 1.9 eV a molecule (47% to 57% of the mean size). Their spread doesn't show this error, and how it's shared among the steps is unknown.", "That check is of clean faces. Among spectators only two values were checked, water's binding among O on Ru and CO's barrier to burning among O on Rh (with 0.44 of a layer, against the measured 0.5), and the mean absolute error was 0.18 eV (20% of the mean size) in rev-vdW-DF2, 0.33 (37%) in r²SCAN+rVV10, 0.18 (21%) in optB88-vdW and 0.27 (30%) in RPBE. These are too few for a pass.", "A lower arrangement may exist. A fragment that is no step's reactant has seldom had such a start.", "Of 161 random states and tops on covered faces, a search twice as long from another seed found one lower by over 0.1 eV for 29 (18%), by 1.12 eV at most, and only a higher one for 25. It found one for 1 of the 2 that had none.", "In 14 random cases with no spin in the narrower cells, VASP's r²SCAN+rVV10 gave the saddles' heights over their two ends within 0.008 eV of this program's on average (1.0% of their mean size), and 0.04 eV at worst."], "search": "The learned potential PET-MAD relaxed 56 starts, and then 32 changes to the lowest. The starts brought the free molecule down onto the layer or into a hole in it, or took its poses from the clean face, so a lower form may lie behind a barrier. Another learned potential relaxed the lowest again. DFT relaxed 5 of the proposed structures.", "reaction": "Ru(PhEt)(chd)(g) → Ru(PhEt)(chd)*", "its_energy_eV": {"covered": {"rev-vdW-DF2": -1.52, "r²SCAN+rVV10": -1.93, "optB88-vdW": -1.5, "RPBE": 0.95, "range": "2.88 eV, 195% of their mean size (0.43 eV without RPBE)", "signs": "differ, but only by RPBE's"}, "clean": {"rev-vdW-DF2": -1.94, "r²SCAN+rVV10": -2.39, "optB88-vdW": -1.85, "RPBE": 0.39}}, "rise_from_the_clean_face_eV": {"rev-vdW-DF2": 0.42, "r²SCAN+rVV10": 0.46, "optB88-vdW": 0.35, "RPBE": 0.55, "range": "0.20 eV, 45% of their mean size (0.11 eV without RPBE)", "signs": "agree"}, "in_rev-vdW-DF2": {"bonded": "C to 1 Ru (×3)", "bonded_on_the_clean_face": "C to 1 Ru (×4)", "bonds_to_the_slab_Å": {"C10–Ru(s)": [2.3], "C14–Ru(s)": [2.23], "C18–Ru(s)": [2.33]}, "own_bonds_Å": {"C2–C6": 1.52, "Ru1–C9": 2.12, "C6–C9": 1.5, "Ru1–C10": 2.31, "C9–C10": 1.46, "Ru1–C12": 2.27, "C10–C12": 1.46, "Ru1–C14": 2.27, "C12–C14": 1.46, "Ru1–C16": 2.26, "C14–C16": 1.46, "Ru1–C18": 2.32, "C9–C18": 1.47, "C16–C18": 1.45, "Ru1–C20": 2.14, "Ru1–C22": 2.14, "C20–C22": 1.43, "Ru1–C24": 2.15, "C22–C24": 1.43, "C24–C26": 1.52, "C26–C29": 1.54, "Ru1–C32": 2.15, "C20–C32": 1.43, "C29–C32": 1.52}, "bader_charge_e": 0.22, "bader_charges_e": {"Ru1": 0.66, "C2": 0.03, "C6": 0.04, "C9": -0.07, "C10": -0.17, "C12": -0.17, "C14": -0.19, "C16": -0.15, "C18": -0.17, "C20": -0.1, "C22": -0.1, "C24": -0.1, "C26": 0.05, "C29": 0.05, "C32": -0.11}, "work_function_eV": {"the_layer_alone": 6.06, "with_it": 4.42}, "wavenumbers_cm-1": "40 41 62 69 75 85 101 121 125 146 162 183 205 224 274 280 303 372 391 397 406 433 440 478 502 517 544 566 567 608 700 714 779 789 816 829 842 847 851 868 885 893 900 912 925 947 955 971 988 996 1003 1023 1047 1054 1078 1094 1099 1127 1144 1165 1190 1222 1236 1241 1275 1291 1300 1314 1329 1353 1357 1364 1381 1385 1403 1412 1419 1437 1441 1447 1451 2504 2903 2916 2947 2954 2960 2968 2979 3011 3024 3033 3038 3060 3060 3070 3080 3086 3099", "to_the_nearest_spectators_Å": ["H17–O(l) 2.32", "H11–O(l) 2.41", "H15–O(l) 2.53"], "structure_Å": "Ru1 0.00 0.00 3.94; C2 -2.56 2.90 3.49; H3 -3.56 3.33 3.62; H4 -2.07 2.83 4.47; H5 -1.98 3.61 2.86; C6 -2.67 1.53 2.84; H7 -3.33 0.86 3.41; H8 -3.26 1.66 1.88; C9 -1.39 0.80 2.54; C10 -0.16 1.51 2.20; H11 -0.06 2.57 2.46; C12 1.08 0.74 2.08; H13 2.03 1.26 2.22; C14 1.08 -0.73 2.08; H15 1.99 -1.27 2.34; C16 -0.22 -1.38 2.17; H17 -0.24 -2.46 2.35; C18 -1.46 -0.63 2.24; H19 -2.36 -1.17 2.53; C20 -0.17 0.96 5.84; H21 -0.67 1.93 5.96; C22 -0.91 -0.26 5.86; H23 -1.99 -0.26 5.97; C24 -0.14 -1.43 5.53; H25 -0.70 -2.35 5.34; C26 1.26 -1.62 6.09; H27 1.77 -2.40 5.51; H28 1.18 -2.00 7.13; C29 2.06 -0.30 6.06; H30 2.41 -0.02 7.07; H31 2.96 -0.41 5.44; C32 1.22 0.84 5.50; H33 1.76 1.76 5.28; Ru(s) -0.06 1.51 -0.10; Ru(s) 1.27 -0.79 -0.15; Ru(s) -1.42 -0.83 -0.08; O(l) 1.25 -3.93 1.34; O(l) -0.14 4.57 1.12; O(l) 3.93 -2.40 1.15"}, "run_times": ["a search for a fragment's layers with the learned potential PET-MAD (137 atoms): 3,325 s on 16 vCPUs (AMD EPYC).", "anneals by molecular dynamics, and relaxations with a learned potential, and not DFT (112 atoms): 113 s on one shared H100.", "relaxations with a learned potential, and not DFT, 2 runs (112 to 145 atoms): 1 to 2 s each on one shared H100.", "rev-vdW-DF2 relaxation of a slab in our DFT code, 9 runs (112 to 145 atoms): 83 to 3,710 s each on 16 vCPUs (AMD EPYC, Intel Xeon).", "rev-vdW-DF2 single point on a slab in our DFT code, with a search for lower electronic states, 4 runs (112 to 145 atoms): 66 to 1,434 s each on 16 vCPUs (AMD EPYC).", "a search for a fragment's poses with the learned potential PET-MAD (133 atoms): 677 s on 16 vCPUs (AMD EPYC).", "a search for a fragment's poses among spectators with the learned potential PET-MAD, 2 runs (145 atoms): 494 to 654 s each on 16 vCPUs (AMD EPYC).", "r²SCAN+rVV10 single point on a slab in our DFT code, with a search for lower electronic states, 2 runs (112 to 145 atoms): 411 to 635 s each on 16 vCPUs (AMD EPYC).", "optB88-vdW single point on a slab in our DFT code, with a search for lower electronic states, 2 runs (112 to 145 atoms): 93 to 223 s each on 16 vCPUs (AMD EPYC).", "RPBE single point on a slab in our DFT code, with a search for lower electronic states, 2 runs (112 to 145 atoms): 111 to 144 s each on 16 vCPUs (AMD EPYC).", "a run of our DFT code that needed more memory (145 atoms): 1,448 s on 16 vCPUs (AMD EPYC).", "rev-vdW-DF2 single point on a slab in our DFT code, with a search for lower electronic states (145 atoms): 645 s on 32 vCPUs (AMD EPYC).", "rev-vdW-DF2 force constants of an adsorbate by finite differences in our DFT code, 6 runs (145 atoms): 1,270 to 2,425 s each on 16 vCPUs (AMD EPYC)."]}